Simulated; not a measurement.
{"formula": "K3ScSi2O7", "space_group": "P6_3/mmc", "property": "elastic stiffness", "method": {"name": "r²SCAN, from the stresses under strains of about 1% with the atoms relaxed, at 0 K", "program": "dft", "known_error": "In our tests of r²SCAN on semiconductors and insulators without moments, the bulk modulus was typically 6% from the measured one (167 crystals), and the shear modulus 4%, mostly too high (57)."}, "notes": ["The constants are the independent ones, in Voigt's notation, with x along a and y in the plane of a and b.", "The first three moduli are a polycrystal's, as Hill's means of Reuss's and Voigt's bounds, and they give the sound speeds and the Debye temperature. The hydrostatic bulk modulus is a single crystal's, in the limit of zero pressure. The minimum conductivity is Cahill's estimate of what vibrations alone would carry in the same solid fully disordered, at high temperature, and isn't the crystal's.", "An elastically stable crystal can still have unstable vibrations.", "The remaining notes are on the crystal's structure and ground state.", "The gap in r²SCAN is typically 20 to 30% too narrow, by our tests."], "caution": "Some of these results are doubtful; see the notes after them.", "structure": {"cell": {"a": 5.617, "c": 13.713}, "sites": [["K", "2b", 0, 0, 0.25], ["K", "4f", "1/3", "2/3", 0.5914], ["Sc", "2a", 0, 0, 0], ["Si", "4f", "1/3", "2/3", 0.1292], ["O", "2c", "1/3", "2/3", 0.25], ["O", "12k", 0.175, 0.35, 0.0922]], "relaxed_in": "r²SCAN", "starting_structure": "a measured one from the Crystallography Open Database"}, "values": {"bulk_modulus_GPa": 102, "shear_modulus_GPa": 59.3, "young_modulus_GPa": 149, "poisson_ratio": 0.26, "elastically_stable": true, "elastic_constants_GPa": {"C11": 189, "C12": 59.1, "C13": 49.9, "C33": 224, "C44": 45.9}, "density_g_per_cm3": 2.93, "hydrostatic_bulk_modulus_GPa": 102, "bulk_modulus_bounds_GPa": [102, 102], "shear_modulus_bounds_GPa": [57.8, 60.9], "universal_anisotropy_index": 0.27, "bulk_over_shear_modulus": 1.72, "young_moduli_along_x_y_z_GPa": [165, 165, 204], "linear_compressibilities_along_x_y_z_per_TPa": [3.44, 3.44, 2.93], "longitudinal_sound_speed_km_per_s": 7.86, "transverse_sound_speed_km_per_s": 4.5, "mean_sound_speed_km_per_s": 5.0, "debye_temperature_K": 612, "minimum_lattice_thermal_conductivity_W_per_m_K": 1.6}, "ground_state": {"method": "r²SCAN", "program": "dft", "energy_above_hull_meV_per_atom": 0, "magnetic_order": "none"}, "notes_on_the_results": {"notes": ["The constants are rough, as the different strains' results disagree by up to 15 GPa."]}, "run_times": {"this_property": ["r²SCAN relaxation in a fixed cell for the elastic constants, 5 runs (26 atoms, 75 k-points): from 10 s (2 steps) to 43 s (9 steps) on 16 vCPUs (AMD EPYC), summing to 1.7 min."]}}